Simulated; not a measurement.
{"material": "Pd2In3", "space_group": "P-3m1 (164)", "method": "Plane-wave PAW DFT in our DFT code, on a perfect, fully ordered crystal, which may really be disordered, or stable only at another pressure or temperature. The main method, r²SCAN, relaxed it at 0 K within its space group, and searched its primitive cell for a lower electronic or magnetic state. Its Fermi surface is in r²SCAN, PBEsol, LAK (the meta-GGA of Lebeda, Aschebrock and Kümmel), HSE06 and r²SCAN with spin–orbit coupling, all from that structure and any moments, with no further search. Spin–orbit coupling is left out unless it's named. The interpolated bands were cut into sheets at a row of energies, for a thermal mean at 295 K, and Chambers's formula was summed over the electrons' semiclassical orbits on them, without magnetic breakdown. Except in any section on phonons, the scattering isn't calculated. Every state is assumed to have either the same mean free path λ or the same relaxation time, whose size then cancels from the weak-field Hall coefficient.", "definitions": "The Hall tensor R is that of E = (R B) × J, and is negative for electrons. Its mean is a third of its trace. The Hall density is 1/|eR|, from that mean, and counts the carriers only for a single round pocket. ρλ is the resistivity times an equal path, and its mean is that of the mean conductivity. The Hall mobility is the size of the mean R over the mean resistivity, so in an anisotropic metal it mixes directions. It's left out where the anisotropy is extreme, or puts it above the mobility for every choice of axes. The ballistic conductance is per area of the named plane. x lies along a, y in the plane of a and b, and z at right angles to both.", "tests": "Our tests, as shares of a Hall tensor's largest component (or of 0.5e-10 m³/C, if that is more), for assumed scattering: in the main method, finer meshes and sheets moved about 4,000 metals' tensors at 0 K by a median 0.3%, about one in 100 by over 10%, and the worst by 56%. Our own sum over the triangles stands in for the orbits where the usual sheets failed, where ρλ differs over tenfold between directions, or where the tensors at 0 and 295 K lie very far apart. In PBEsol, VASP with BoltzTraP2 repeated 131 cells of up to 8 atoms within a median 2.5% for equal paths and 5% for equal times, though a tenth were over about 20% off, and the worst 73%. The finer settings moved the mean transverse magnetoresistance at 100 T nm by a median 0.3% of itself and up to 20%, where it's over 0.001%. HSE06's k-mesh is twice as coarse as the others', and neither it nor the phonons' meshes were tested.", "lab_check": "Our Hall coefficients missed their lab check, which was fixed beforehand for equal paths. In 15 nonmagnetic compounds at room temperature, two of them silicides and none an aluminide, the main method's differed from the measured ones by a median 59%, with one sign wrong, and 5 of 14 elements' signs were wrong too. For equal times the compounds' differed by 57%, with no sign wrong. With the phonons' own scattering they differed by 39%, with no sign wrong, in the 14 that gave a value. Most of the measurements are of films or were read off figures, and three doubtful ones were left out. Other studies of three of our worst misses, which we looked for only afterwards, differ from those used by up to tenfold and lie nearer to ours, so these figures may overstate our errors up to twofold.", "series": ["The In–Pd system: Hall coefficients", "Crystals in P-3m1 with 1+2 In and 2 X in the primitive cell: Hall coefficients"], "with_the_phonons'_scattering": {"method": "The linearised Boltzmann equation was solved at 295 K, at each functional's own 0 K lattice and without spin–orbit coupling, with harmonic phonons and their couplings from density-functional perturbation theory. It leaves out thermal expansion, anharmonicity, defects and all other scattering. The mean free path is ρλ over the resistivity, averaged over three axes.", "by_method": {"r²SCAN": {"Hall_coefficient_1e-10_m3_C": {"field along a": 1.89, "field along c": 3.58, "mean": 2.45}, "resistivity_uohm_cm": {"along a": 7.69, "along c": 11.8, "mean": 8.69}, "mean_free_path_nm": 17.0, "Hall_mobility_cm2_V_s": 28.0, "cell_lengths_A": [4.562, 4.562, 5.541]}}, "the_resistivity's_lab_check": "This method missed its lab check. At room temperature the main method differed from the measured phonon-limited resistivities of 10 compounds by a factor of 1.6 on average (7 too low). Studies of one compound can differ by 70%. It differed from 16 less certain values, most of which include defects' resistance, by a factor of 1.9 on average (15 too low)."}, "Hall_coefficient_at_295_K_for_assumed_scattering_1e-10_m3_C": {"r²SCAN": {"equal_mean_free_paths": {"field along a": 2.27, "field along c": 2.77, "mean": 2.44}, "equal_relaxation_times": {"field along a": 2.46, "field along c": 3.66, "mean": 2.86}}, "PBEsol": {"equal_mean_free_paths": {"field along a": 2.29, "field along c": 2.66, "mean": 2.42}, "equal_relaxation_times": {"field along a": 2.52, "field along c": 3.55, "mean": 2.86}}, "LAK": {"equal_mean_free_paths": {"field along a": 2.21, "field along c": 2.96, "mean": 2.46}, "equal_relaxation_times": {"field along a": 2.51, "field along c": 3.83, "mean": 2.95}}, "HSE06": {"equal_mean_free_paths": {"field along a": 2.13, "field along c": 2.6, "mean": 2.28}, "equal_relaxation_times": {"field along a": 2.07, "field along c": 3.39, "mean": 2.51}}, "r²SCAN with spin–orbit coupling": {"equal_mean_free_paths": {"field along a": 2.27, "field along c": 2.83, "mean": 2.46}, "equal_relaxation_times": {"field along a": 2.5, "field along c": 3.69, "mean": 2.9}}}, "its_mean_for_equal_paths": {"sign": "All 5 methods with a value have it positive, though they share that assumption.", "range_across_methods_1e-10_m3_C": 0.18, "as_percent_of_their_mean_size": 7.5}, "from_that_mean": {"r²SCAN": {"sign": "as of holes", "Hall_density_1e22_per_cm3": 2.56, "Hall_density_per_atom": 0.511, "Hall_mobility_for_each_nm_of_path_cm2_V_s": 1.65}, "PBEsol": {"sign": "as of holes", "Hall_density_1e22_per_cm3": 2.58, "Hall_density_per_atom": 0.516, "Hall_mobility_for_each_nm_of_path_cm2_V_s": 1.64}, "LAK": {"sign": "as of holes", "Hall_density_1e22_per_cm3": 2.53, "Hall_density_per_atom": 0.506, "Hall_mobility_for_each_nm_of_path_cm2_V_s": 1.64}, "HSE06": {"sign": "as of holes", "Hall_density_1e22_per_cm3": 2.73, "Hall_density_per_atom": 0.546, "Hall_mobility_for_each_nm_of_path_cm2_V_s": 1.57}, "r²SCAN with spin–orbit coupling": {"sign": "as of holes", "Hall_density_1e22_per_cm3": 2.54, "Hall_density_per_atom": 0.508, "Hall_mobility_for_each_nm_of_path_cm2_V_s": 1.65}}, "by_band_in_r²SCAN_for_equal_paths": {"about": "The bands near the Fermi level, upwards in energy, but for those with next to no part. Two that a screw axis sticks together on a face of the zone count as one.", "bands": [{"percent_of_the_conductivity": 15.2, "part_of_the_mean_Hall_coefficient_1e-10_m3_C": 1.02}, {"percent_of_the_conductivity": 28.0, "part_of_the_mean_Hall_coefficient_1e-10_m3_C": 1.08}, {"percent_of_the_conductivity": 44.1, "part_of_the_mean_Hall_coefficient_1e-10_m3_C": 1.68}, {"percent_of_the_conductivity": 12.7, "part_of_the_mean_Hall_coefficient_1e-10_m3_C": -1.34}]}, "magnetoresistance": {"about": "The rise of the resistivity in a field, in % and to no finer than 0.001, for equal paths. It depends only on the field times the path. A mean is over fields and currents along x, y and z. These values have no lab check.", "transverse_mean": {"r²SCAN": {"100 T nm": 1.0, "1000 T nm": 34.0}, "PBEsol": {"100 T nm": 1.1, "1000 T nm": 35.0}, "LAK": {"100 T nm": 1.0, "1000 T nm": 33.0}, "HSE06": {"100 T nm": 1.0, "1000 T nm": 34.0}, "r²SCAN with spin–orbit coupling": {"100 T nm": 1.0, "1000 T nm": 34.0}}, "longitudinal_mean": {"r²SCAN": {"100 T nm": 0.51, "1000 T nm": 11.0}, "PBEsol": {"100 T nm": 0.52, "1000 T nm": 12.0}, "LAK": {"100 T nm": 0.49, "1000 T nm": 11.0}, "HSE06": {"100 T nm": 0.5, "1000 T nm": 11.0}, "r²SCAN with spin–orbit coupling": {"100 T nm": 0.47, "1000 T nm": 11.0}}, "in_r²SCAN_at_100_T_nm": {"field along x": {"current along x": 0.43, "current along y": 0.81, "current along z": 1.6}, "field along y": {"current along x": 0.81, "current along y": 0.43, "current along z": 1.6}, "field along z": {"current along x": 0.68, "current along y": 0.68, "current along z": 0.66}}}, "Fermi_surface": {"r²SCAN": {"rho_lambda_1e-16_ohm_m2": {"along a": 13.2, "along c": 19.5, "mean": 14.8}, "mean_speed_1e5_m_s": 10.2, "ballistic_conductance_1e15_S_m2": {"(0001)": 0.421, "(10-10)": 0.539, "(11-20)": 0.524, "(10-11)": 0.517}}, "PBEsol": {"rho_lambda_1e-16_ohm_m2": {"along a": 13.1, "along c": 19.4, "mean": 14.7}, "mean_speed_1e5_m_s": 9.42, "ballistic_conductance_1e15_S_m2": {"(0001)": 0.419, "(10-10)": 0.542, "(11-20)": 0.528, "(10-11)": 0.52}}, "LAK": {"rho_lambda_1e-16_ohm_m2": {"along a": 13.4, "along c": 19.8, "mean": 15.0}, "mean_speed_1e5_m_s": 10.5, "ballistic_conductance_1e15_S_m2": {"(0001)": 0.418, "(10-10)": 0.532, "(11-20)": 0.518, "(10-11)": 0.509}}, "HSE06": {"rho_lambda_1e-16_ohm_m2": {"along a": 13.0, "along c": 19.0, "mean": 14.5}, "mean_speed_1e5_m_s": 11.5, "ballistic_conductance_1e15_S_m2": {"(0001)": 0.432, "(10-10)": 0.549, "(11-20)": 0.534, "(10-11)": 0.526}}, "r²SCAN with spin–orbit coupling": {"rho_lambda_1e-16_ohm_m2": {"along a": 13.3, "along c": 19.7, "mean": 14.9}, "mean_speed_1e5_m_s": 10.1, "ballistic_conductance_1e15_S_m2": {"(0001)": 0.416, "(10-10)": 0.536, "(11-20)": 0.522, "(10-11)": 0.513}}}, "at_0_K": {"Hall_coefficient_1e-10_m3_C": {"r²SCAN": {"equal_mean_free_paths": {"field along a": 2.4, "field along c": 2.74, "mean": 2.52}, "equal_relaxation_times": {"field along a": 2.47, "field along c": 3.67, "mean": 2.87}}}, "largest_change_of_a_component_with_finer_meshes_and_sheets_in_r²SCAN": {"equal_mean_free_paths": {"1e-10_m3_C": 0.005, "percent_of_the_largest_component": 0.2}, "equal_relaxation_times": {"1e-10_m3_C": 0.003, "percent_of_the_largest_component": 0.1}}}, "copper_calculated_likewise": {"Hall_coefficient_at_295_K_1e-10_m3_C": {"with_the_phonons'_scattering": {"r²SCAN": -0.399, "PBEsol": -0.389, "RPBE": -0.477}, "equal_mean_free_paths": {"r²SCAN": -0.357, "PBEsol": -0.358, "LAK": -0.35, "HSE06": -0.375}, "equal_relaxation_times": {"r²SCAN": -0.452, "PBEsol": -0.453, "LAK": -0.444, "HSE06": -0.472}}, "transverse_magnetoresistance_at_100_T_nm_percent": {"r²SCAN": 0.027, "PBEsol": 0.027, "LAK": 0.027, "HSE06": 0.028}}, "structure_in_r²SCAN": {"conventional_cell": {"lengths_A": [4.5623, 4.5623, 5.5406], "angles_deg": [90.0, 90.0, 120.0]}, "primitive_vectors_A": [[4.5623, 0.0, 0.0], [-2.2812, 3.9511, 0.0], [0.0, 0.0, 5.5406]], "fractional_sites": [["Pd", 0.3333, 0.6667, 0.1497], ["Pd", 0.6667, 0.3333, 0.8503], ["In", 0.0, 0.0, 0.0], ["In", 0.3333, 0.6667, 0.6451], ["In", 0.6667, 0.3333, 0.3549]]}, "run_times": ["r²SCAN relaxation of the crystal, with a search for lower electronic states, in our DFT code (5 atoms): 71 s on 32 vCPUs (AMD EPYC 9755).", "r²SCAN Fermi sheets at 295 K, with their orbits in a magnetic field, in our DFT code (5 atoms): 124 s on 16 vCPUs (Intel Xeon).", "r²SCAN Fermi sheets at 0 K, with their orbits in a magnetic field, in our DFT code, 2 runs (5 atoms): 38 to 43 s each on 16 vCPUs (AMD EPYC, Intel Xeon).", "PBEsol Fermi sheets at 295 K, with their orbits in a magnetic field, in our DFT code (5 atoms): 116 s on 16 vCPUs (Intel Xeon).", "LAK Fermi sheets at 295 K, with their orbits in a magnetic field, in our DFT code (5 atoms): 69 s on 16 vCPUs (AMD EPYC).", "HSE06 Fermi sheets at 295 K, with their orbits in a magnetic field, in our DFT code (5 atoms): 202 s on 16 vCPUs (Intel Xeon).", "r²SCAN with spin–orbit coupling Fermi sheets at 295 K, with their orbits in a magnetic field, in our DFT code (5 atoms): 81 s on 16 vCPUs (AMD EPYC).", "r²SCAN phonons and their Hall coefficient, in our DFT code (5 atoms): 1,374 s on 32 vCPUs (Intel Xeon)."]}